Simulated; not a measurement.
{"formula": "CoCl2", "space_group": "R-3m", "property": "the electronic and static permittivities, Born charges and optical vibrations at Γ", "method": {"name": "the dielectric response, starting from the crystal as relaxed in r²SCAN+rVV10", "program": "our DFT code", "run_in": "PBEsol+U", "as_run": ["Perturbation theory here doesn't take r²SCAN+rVV10 with spin, so the crystal was relaxed again in PBEsol+U, with a U of 3.32 eV on Co. Its cell is then 8.0% larger, and its gap on the k-mesh is 2.32 eV."], "in_general": "Perturbation theory gives the electronic permittivity and Born charges, without dispersion corrections. Where it can't take the ground state's functional, the crystal is relaxed in another. Harmonic vibrations give the ions' part. Against measurements, r²SCAN's electronic permittivity was typically 5% off (HSE06's 2%), at worst 31% high or 66% low, and the top frequency 3%. Across 120 crystals, r²SCAN's static permittivity was typically 4% off below 20, and 21% above. Our DFT code gives the electrons' response and force constants. A repeat uses VASP. Our own scripts take slopes where VASP gives only forces or Berry phases, impose symmetry and sum rules, find the modes, and apply Gonze and Lee's formulas.", "caveats": ["In our tests on other crystals, without a U, PBEsol's electronic permittivity was typically 10% above measurement, and more at narrow gaps."]}, "notes": ["Our DFT code calculated the response to a field and the vibrations at Γ by perturbation theory in PBEsol+U, for the relaxed crystal, in its magnetic order."], "caution": "Some of these results are doubtful; see the notes after them.", "values": {"electronic_permittivity": "3.62 (relaxed again to a c axis 8% longer than its ground state's)", "static_permittivity": "5.4 (relaxed again to a c axis 8% longer than its ground state's)", "refractive_index": "1.902 (relaxed again to a c axis 8% longer than its ground state's)", "birefringence": "0.329 (relaxed again to a c axis 8% longer than its ground state's)", "lowest_optical_vibration_at_Γ_in_cm⁻¹": "163 (relaxed again to a c axis 8% longer than its ground state's)", "highest_vibration_at_Γ_without_the_longitudinal_shift_in_cm⁻¹": "249 (relaxed again to a c axis 8% longer than its ground state's)", "highest_vibration_at_Γ_with_the_longitudinal_shift_in_cm⁻¹": 283}, "structure": {"cell": {"a": 3.525, "c": 17.125}, "sites": [["Co", "3a", 0, 0, 0], ["Cl", "6c", 0, 0, 0.256]], "relaxed_in": "r²SCAN+rVV10", "starting_structure": "a measured one from the Crystallography Open Database"}, "notes_on_the_results": {"notes": ["Perturbation theory here doesn't take r²SCAN+rVV10 with spin, so the crystal was relaxed again in PBEsol+U, with a U of 3.32 eV on Co. Its cell is then 8.0% larger, and its gap on the k-mesh is 2.32 eV. In our tests on other crystals, without a U, PBEsol's electronic permittivity was typically 10% above measurement, and more at narrow gaps.", "Electronic permittivity ε∞, with the ions held: 4.02 in the plane of a and b and 2.81 along c, with a mean of 3.62. Well below the gap and above the vibrations, the mean gives a refractive index of 1.902, and the birefringence is 0.329, with the lower index for a field along c.", "Born charges in e, as means over directions: Co +1.88 (principal values +1.04, +2.29 and +2.29), Cl −0.94 (principal values −1.15, −1.15 and −0.52).", "Static permittivity, with the ions free and the cell held: 6.46 in the plane of a and b and 3.21 along c, with a mean of 5.38. Of the 1.76 that the ions add to the mean, 1.63 comes from the vibration at 223 cm⁻¹ (kinetic energy 55% Co and 45% Cl). The polar vibrations' mean frequency, weighted by what each adds and taken over inverse squares, is 225 cm⁻¹.", "Optical vibrations at Γ, without the longitudinal shift, in cm⁻¹: 163 (×2), 223* (×2), 242, 249*. Those marked * are infrared-active. The lowest one's kinetic energy is 100% Cl, and the highest one's 55% Co and 45% Cl. With the field that a long polar wave brings, the highest frequency in any direction is 283 cm⁻¹.", "In PBEsol+U the crystal relaxed again to a c axis 8% longer than its ground state's. So a difference from a value for the ground state's structure may be partly the structure's."], "on_the_method": {"caveats": ["In PBEsol+U the crystal relaxed again to a c axis 8% longer than its ground state's. So a difference from a value for the ground state's structure may be partly the structure's."]}}, "run_times": {"this_calculation": ["Our DFT code, PBEsol+U single point, 4 runs (6 atoms, spin-polarised): from 2 s (49 k-points, light settings) to 4 s (100 k-points) on 4 vCPUs (Intel Xeon), summing to 12 s.", "Our DFT code, PBEsol+U search for the lowest filling of the orbitals, 2 runs (6 atoms, 16 k-points, spin-polarised, light settings): 1 to 4 s each on 4 vCPUs (Intel Xeon).", "Our DFT code, PBEsol+U relaxation, 3 runs (6 atoms, spin-polarised): from 8 s (100 k-points, 2 steps) to 31 s (100 k-points, 12 steps) on 4 vCPUs (Intel Xeon), summing to 53 s.", "Our DFT code, PBEsol+U single point with band energies, 2 runs (6 atoms, 289 k-points, spin-polarised): 9 s (bands at 21 k-points) and 12 s (bands at 60 k-points) on 4 vCPUs (Intel Xeon).", "Our DFT code, PBEsol+U DFPT Γ-point phonons, permittivity and Born charges with their ground state (6 atoms, 128 k-points, 128-point k-mesh for the field's response in a reduced basis, spin-polarised): 81 s on 16 vCPUs (Intel Xeon).", "Together these used 28 vCPU-minutes."]}}